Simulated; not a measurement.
{"formula": "InHfNbO6", "space_group": "P-31c", "property": "band gap under pressure", "method": {"name": "r²SCAN, from cells of slightly less and more volume with the shape and atoms relaxed, at 0 K", "program": "dft", "known_error": "In our tests of r²SCAN on nine mostly stiff crystals without moments, the gap's dE/d ln V was on average 1.0 eV from the measured one and its dE/dP 7 meV per GPa, though a soft crystal's error per GPa can be many times that."}, "notes": ["The slopes leave out spin–orbit coupling, which can change them.", "The remaining notes are on the crystal's structure and ground state.", "In a wide-gap oxide of Ti, V, Nb, Ta, Mo or W, the gap in r²SCAN is typically 0 to 15% below the measured edge of absorption, by our tests."], "structure": {"cell": {"a": 5.307, "c": 9.1}, "sites": [["In", "2b", 0, 0, 0], ["Hf", "2c", "1/3", "2/3", 0.25], ["Nb", "2d", "2/3", "1/3", 0.25], ["O", "12i", 0.0124, 0.3535, 0.6331]], "relaxed_in": "r²SCAN", "starting_structure": "a calculated one from the Alexandria database"}, "values": {"gap_slope_with_pressure_meV_per_GPa": 12.7, "gap_slope_with_log_volume_eV": -2.13, "least_direct_gap_slope_with_log_volume_eV": -2.95, "hydrostatic_bulk_modulus_GPa": 167}, "ground_state": {"method": "r²SCAN", "program": "dft", "energy_above_hull_meV_per_atom": 101, "band_gap_eV": 3.24, "band_gap_with_spin_orbit_eV": 3.24, "magnetic_order": "none"}, "notes_on_the_results": {"notes": ["With 2% less and more volume (steps of 0.02 in ln V), and the shape and atoms relaxed, the pressure changes by +3.51 and −3.18 GPa, which is a bulk modulus of 167 GPa. Each 1% of volume changes a by 0.19% and c by 0.62%.", "The r²SCAN gap changes by +39 meV when squeezed and by −46 meV when stretched, so dE/d ln V is −2.13 eV and dE/dP is 12.7 meV per GPa.", "The least direct gap changes by +57 meV when squeezed and by −62 meV when stretched, so its dE/d ln V is −2.95 eV and its dE/dP is 17.6 meV per GPa."]}, "run_times": {"this_property": ["r²SCAN relaxation in a fixed cell, 5 runs (18 atoms, 196 k-points): from 8 s (2 steps) to 12 s (4 steps) on 16 vCPUs (AMD EPYC), summing to 46 s.", "r²SCAN single point with band energies, 3 runs (18 atoms, 48 k-points): from 11 s to 14 s (both of those: bands at 27 k-points) on 4 vCPUs, summing to 36 s.", "Together these used 15 vCPU-minutes."]}}